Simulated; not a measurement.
{"formula": "Cs2CaSnCl6", "space_group": "Fm-3m", "property": "Bader charges", "method": {"name": "r²SCAN+rVV10, with Bader's analysis of the density", "program": "our DFT code", "known_error": "In our tests on over 100 crystals, our DFT code's and VASP's mean charges of an element differed by 0.01 e in the median, and by about 0.3 e at most, in perchlorates, where our DFT code's match a calculation with all the electrons."}, "notes": ["A Bader charge is not an oxidation state: in a salt it's usually smaller, and in an alloy it also counts how the atoms share the space.", "Our own script averages the atoms' charges, and gives any maximum of the density on a bond between two like atoms of a non-metal or metalloid to those atoms.", "The values leave out spin–orbit coupling.", "The remaining notes are on the crystal's structure and ground state.", "The gap of a halide in r²SCAN+rVV10 is typically 25 to 35% too narrow, by our tests.", "With spin–orbit coupling a gap in r²SCAN+rVV10 is usually too narrow, so it needn't be nearer the real one than the gap without."], "values": {"mean_charges_e": {"Cs": 0.89, "Ca": 1.57, "Sn": 1.37, "Cl": -0.79}, "mean_basin_volumes_Å3": {"Cs": 40.9, "Ca": 12.6, "Sn": 20.8, "Cl": 34.9}}, "structure": {"cell": {"a": 10.92}, "sites": [["Cs", "8c", 0.25, 0.25, 0.25], ["Ca", "4a", 0, 0, 0], ["Sn", "4b", 0.5, 0.5, 0.5], ["Cl", "24e", 0.2455, 0, 0]], "relaxed_in": "r²SCAN+rVV10", "starting_structure": "a calculated one from the Materials Project"}, "ground_state": {"method": "r²SCAN+rVV10", "program": "our DFT code", "energy_above_hull_meV_per_atom": 30, "magnetic_order": "none"}, "run_times": {"this_property": ["Our DFT code, r²SCAN+rVV10 single point with Bader charges (10 atoms, 5×5×5 k-mesh): 26 s on 4 vCPUs (Intel Xeon)."]}}